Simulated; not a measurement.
{"formula": "Tb3Co11B4", "space_group": "P6/mmm", "property": "magnetic moments under pressure", "method": {"name": "r²SCAN, from cells of slightly less and more volume with the shape and atoms relaxed, at 0 K", "program": "our DFT code", "known_error": "In our tests of r²SCAN on three strongly magnetic metals, the net moment's fall with pressure was within 12% of the measured one in two of them, but three times too small in YFe₂, and in 29 crystals whose d ln m/d ln V was 1 or more, another meta-GGA found no magnetic order in half, and typically differed by a factor of two in the rest; none of those tests used our PAW files with 4f in the core."}, "notes": ["The remaining notes are on the crystal's structure and ground state.", "Tb is calculated as trivalent, with its 4f electrons held in the core, so their moment and levels are left out. Its PAW file is pslibrary's, regenerated with an added f projector that was set by agreement with VASP.", "r²SCAN puts the magnetic metals Cr, Fe and Co too low in energy beside many of their compounds, so one that has been made can seem unstable, most of all where that element is among its competing phases.", "r²SCAN can give a metal moments that are too large, or that the real one lacks, and can choose the wrong order."], "caution": "Some of these results are doubtful; see the notes after them.", "values": {"log_moment_slope_with_log_volume": 1.28, "hydrostatic_bulk_modulus_GPa": 181}, "structure": {"cell": {"a": 5.034, "c": 9.665}, "sites": [["Tb", "1a", 0, 0, 0], ["Tb", "2e", 0, 0, 0.3444], ["Co", "2c", "1/3", "2/3", 0], ["Co", "3g", 0.5, 0, 0.5], ["Co", "6i", 0.5, 0, 0.1999], ["B", "4h", "1/3", "2/3", 0.3519]], "relaxed_in": "r²SCAN", "starting_structure": "a calculated one from the Materials Project"}, "ground_state": {"method": "r²SCAN", "program": "our DFT code", "energy_above_hull_meV_per_atom": 41, "magnetic_order_without_4f_moments": "ferromagnetic", "kind_of_order_is_decided_in_this_method": false}, "notes_on_the_results": {"notes": ["Those differ slightly, which adds to the error of any difference between the runs, and can by itself fail a check.", "With 2% less and more volume (steps of 0.02 in ln V), and the shape and atoms relaxed, in the same magnetic order, the pressure changes by +3.77 and −3.47 GPa, which is a bulk modulus of 181 GPa. Each 1% of volume changes a by 0.34% and c by 0.32%.", "The integral of the spin density's size, which is 0.83 μB per atom, changes by −2.74% when squeezed and by +2.38% when stretched, so d ln m/d ln V is 1.28. The net moment changes by −0.250 and +0.193 μB per formula unit.", "Its elastic constants didn't settle whether the structure is mechanically stable, and these results are for it with its symmetry kept.", "The remaining notes are on the crystal's structure and ground state.", "The magnetic order is undecided, since the lowest states are too close to rank with confidence."]}, "run_times": {"this_property": ["Our DFT code, r²SCAN relaxation in a fixed cell, 5 runs (18 atoms, 500 k-points, spin-polarised): from 90 s (3 steps) to 2.3 min (4 steps) on 16 vCPUs (AMD EPYC), summing to 9.2 min.", "Our DFT code, r²SCAN relaxation in a fixed cell, 2 runs (18 atoms, 500 k-points, spin-polarised, 3 steps): 32 to 35 s each on 16 vCPUs (AMD EPYC).", "Together these used 2.8 vCPU-hours."]}}